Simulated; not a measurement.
{"formula": "LaPd2Sn2", "space_group": "P2_1/m", "property": "Bader charges", "method": {"name": "r²SCAN, with Bader's analysis of the density", "program": "our DFT code", "known_error": "In our tests on over 100 crystals, our DFT code's and VASP's mean charges of an element differed by 0.01 e in the median, and by about 0.3 e at most, in perchlorates, where our DFT code's match a calculation with all the electrons."}, "notes": ["Sites are numbered by element in the order of the structure's list, and are given only where an element's atoms differ by 0.05 e or more.", "A Bader charge is not an oxidation state: in a salt it's usually smaller, and in an alloy it also counts how the atoms share the space.", "Our own script averages the atoms' charges, and gives any maximum of the density on a bond between two like atoms of a non-metal or metalloid to those atoms.", "Electrons between the atoms, as in an electride, count as an atom's unless the density has a maximum there.", "The values leave out spin–orbit coupling."], "structure": {"cell": {"a": 4.653, "b": 4.635, "c": 10.566, "beta": 91.2}, "sites": [["La", "2e", 0.2397, 0.25, 0.244], ["Pd", "2e", 0.2564, 0.25, 0.6287], ["Pd", "2e", 0.7867, 0.25, 0.0009], ["Sn", "2e", 0.2778, 0.25, 0.877], ["Sn", "2e", 0.7506, 0.25, 0.5002]], "relaxed_in": "r²SCAN", "starting_structure": "a calculated one from the Alexandria database"}, "values": {"mean_charges_e": {"La": 1.6, "Pd": -0.93, "Sn": 0.13}, "charges_of_unlike_sites_e": {"Pd1": -1.04, "Pd2": -0.82}, "mean_basin_volumes_Å3": {"La": 23.6, "Pd": 22.5, "Sn": 22.7}}, "ground_state": {"method": "r²SCAN", "program": "our DFT code", "energy_above_hull_meV_per_atom": 0, "magnetic_order": "none"}, "run_times": {"this_property": ["Our DFT code, r²SCAN single point with Bader charges (10 atoms, 384 k-points): 16 s on 16 vCPUs (AMD EPYC)."]}}